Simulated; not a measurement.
{"formula": "Ca2Cu3GaGe4", "space_group": "P-4m2", "property": "electric field gradients and quadrupole couplings", "method": {"name": "r²SCAN", "program": "dft", "known_error": "In our tests on 74 crystals, 83 quadrupole couplings of various elements lay typically 10% from the measured ones, and within 25% four times in five, though small ones can be far off."}, "notes": ["The gradients are for atoms at rest. Vzz is the tensor's principal value of largest size. A coupling is the size of eQVzz/h, for the isotope's tabulated quadrupole moment Q (Stone, IAEA, INDC(NDS)-0833, 2021). A site's number counts its element's sites in the structure's order."], "caution": "Some of these results are doubtful; see the notes after them.", "values": {"sites": {"Ca": {"Vzz_1e21_V_per_m2": 1.37, "asymmetry": 0.42, "isotope": "43Ca", "quadrupole_coupling_size_MHz": 1.35, "highest_NQR_line_MHz": 0.284}, "Cu1": {"Vzz_1e21_V_per_m2": -1.75, "asymmetry": 0.0, "Vzz_axis": "along c", "isotope": "63Cu", "quadrupole_coupling_size_MHz": 9.29, "highest_NQR_line_MHz": 4.64}, "Cu2": {"Vzz_1e21_V_per_m2": -3.06, "asymmetry": 0.23, "Vzz_axis": "along c (towards a neighbouring Ge)", "isotope": "63Cu", "quadrupole_coupling_size_MHz": 16.3, "highest_NQR_line_MHz": 8.21}, "Ga": {"Vzz_1e21_V_per_m2": -3.17, "asymmetry": 0.0, "isotope": "69Ga", "quadrupole_coupling_size_MHz": 13.1, "highest_NQR_line_MHz": 6.55}, "Ge1": {"Vzz_1e21_V_per_m2": -12.1, "asymmetry": 0.0, "isotope": "73Ge", "quadrupole_coupling_size_MHz": 57.2, "highest_NQR_line_MHz": 9.54}, "Ge2": {"Vzz_1e21_V_per_m2": -12.7, "asymmetry": 0.0, "isotope": "73Ge", "quadrupole_coupling_size_MHz": 60.3, "highest_NQR_line_MHz": 10.1}, "Ge3": {"Vzz_1e21_V_per_m2": 5.24, "asymmetry": 0.86, "isotope": "73Ge", "quadrupole_coupling_size_MHz": 24.8, "highest_NQR_line_MHz": 3.87}}}, "structure": {"cell": {"a": 4.059, "c": 10.715}, "sites": [["Ca", "2g", 0, 0.5, 0.2541], ["Cu", "1a", 0, 0, 0], ["Cu", "2g", 0, 0.5, 0.6348], ["Ga", "1b", 0.5, 0.5, 0], ["Ge", "1c", 0.5, 0.5, 0.5], ["Ge", "1d", 0, 0, 0.5], ["Ge", "2g", 0, 0.5, 0.8574]], "relaxed_in": "r²SCAN", "starting_structure": "a calculated one from the Alexandria database"}, "ground_state": {"method": "r²SCAN", "program": "dft", "energy_above_hull_meV_per_atom": 21, "magnetic_order": "none"}, "notes_on_the_results": {"notes": ["By Löwdin's projections, Cu1's d orbitals hold 9.72 electrons, and dxy + dx²−y² − (dxz + dyz)/2 − dz² is +0.03, with z along the axis of Vzz; Cu2's d orbitals hold 9.70 electrons, and dxy + dx²−y² − (dxz + dyz)/2 − dz² is 0.00, with z along the axis of Vzz. These counts move charge from anions to cations, so they compare only between sites with like neighbours, and to about 0.03 electron. A positive imbalance makes Vzz more positive, but uneven p orbitals, which aren't counted, often outweigh it.", "At Ca, Ga, Ge1, Ge2 and Ge3, a coarser mesh of k-points may change the gradient by up to a quarter, or by 0.04 × 10²¹ V/m² where it is small.", "Where the asymmetry is near 1, Vzz's sign and axis say little."]}, "run_times": {"this_property": ["r²SCAN single point with electric field gradients (10 atoms, 2,250 k-points): 39 s on 16 vCPUs (AMD EPYC).", "r²SCAN single point with electric field gradients (10 atoms, 1,024 k-points): 49 s on 4 vCPUs (AMD EPYC).", "r²SCAN single point (10 atoms, 486 k-points): 48 s on 4 vCPUs (AMD EPYC).", "Together these used 17 vCPU-minutes."]}}